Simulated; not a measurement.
{"material": "amorphous SiO₂/largely crystalline HfO₂ with an oxide layer of 50% La and 50% Lu", "family": "dipole layers between amorphous silica and largely crystalline hafnia", "design": {"dopant": "La", "codopant": "Lu", "share": 50}, "added_cations_1e14_per_cm2": {"La": 3.63, "Lu": 3.63}, "method": "Learned potentials made this structure. NEP89 quenched the two films, and PET-MAD relaxed them, and then, with every mass set to 25 u, melted the middle of the stack at 5000 K, held it at 3200 K for 4.5 ps, cooled it to 1400 K in 9 ps and then to 100 K, and relaxed it. r²SCAN at 500 eV (PAW, Γ point, dipole correction) then relaxed it for up to 12 steps, towards 0.12 eV/Å. Atoms tagged 0 stayed where the potentials put them, and those tagged 2 moved as one body. The undoped stacks' and crystalline oxides' values were calculated beforehand in the DFT code, with the same PAW files. A threshold shift is the vacuum step of a blank, which is the same stack with a layer of HfO₂, less this stack's.", "check_against_measurements": "This method missed its check: for six elements, differences between mean shifts were 0.32 V off, where 0.25 was allowed and predicting no change gives 0.44. That supports a large change's direction, and not its size. The other quantities are unchecked. No measured shift was compared for Lu.", "limits": "There is no silicon channel, gate metal or fixed charge, and the layer was put at the interface by hand. The potentials have no explicit long-range electrostatics. PET-MAD's energies favour large dipoles more than r²SCAN's do, so it probably exaggerates differences between layers. The slab's free faces can set its gap. The melt's height is fixed by an assumed volume for each oxide, which the added thickness mostly repeats.", "note": "This is one small glass. Its step scatters from glass to glass by 0.6 to 1.2 V, depending on the layer, so only the mean of many is a prediction. A state's shares are as the DFT code divides it among the atoms, and another division would give other shares.", "zero_of_the_shifts": "The blank only adds HfO₂ to HfO₂, which should shift nothing, yet its vacuum step lies 0.26 ± 0.05 V from that of the stack with no layer, for an unknown cause. So the zero of these shifts is unsure by about that much, and those from the blank were mostly more negative than the measured ones.", "threshold_shift_of_all_cells_V": {"mean": -0.413, "standard_error": 0.068, "cells": 128, "mean_from_the_stack_with_no_layer": -0.148}, "r2SCAN": {"vacuum_step_hafnia_less_silica_eV": -1.892, "slab_gap_eV": 3.977, "highest_filled_state_shares": {"O": 0.88, "Si": 0.03, "Hf": 0.0, "Lu": 0.08, "La": 0.01}, "lowest_empty_state_shares": {"O": 0.42, "Si": 0.0, "Hf": 0.58, "Lu": 0.0, "La": 0.0}, "threshold_shift_V": 0.269, "largest_force_left_eV_per_angstrom": 0.111, "dopants": {"La": {"effective_coordination_number": 4.79, "oxygen_bond_angstrom": 2.402, "share_of_its_oxygens_on_Si": 0.37, "share_of_its_oxygens_on_Hf": 0.63}, "Lu": {"effective_coordination_number": 4.82, "oxygen_bond_angstrom": 2.16, "share_of_its_oxygens_on_Si": 0.53, "share_of_its_oxygens_on_Hf": 0.53}}, "Si_O_Si_bridges": 42, "oxygens_on_one_Si": 12, "O_O_bonds": 0}, "structure_from_the_learned_potentials": {"cell_angstrom": [10.5, 10.5, 29.0], "elements": "O Si O Si O O O Si Si Si Si O O O O O O O Si O O O O O O O O Si Si O O O Si Si Si Si O O O O O Si O Si Si O O Si O O O Si Si Si O O Si O O O O O O O O O O Si Si O O Si O O O O Hf O Hf O Hf O O O O O O O Hf O O O O Hf O Hf Hf Hf Hf Hf O O O O O O O O Hf Hf O O O O O O O O Hf Hf O O Hf O Hf O O Hf O Hf O Hf O O Hf O Hf O Hf Hf O Hf O O O O O O O Lu O O O O La Lu La O O O Lu Lu La La", "tags": "11100011011101111000110011011101001011001111000111100000000100000100000112211211111112122112122122112222121111211122211212222222211211212212112211111111111111111111", "positions_angstrom": [[4.064, 7.621, 12.622], [1.493, 1.75, 16.227], [6.564, 2.922, 9.598], [8.991, 2.382, 6.255], [5.299, 9.043, 7.155], [9.316, 6.219, 5.169], [2.26, 0.533, 12.766], [8.141, 1.235, 11.721], [4.609, 7.704, 7.738], [1.738, 4.43, 11.341], [6.79, 3.711, 11.04], [1.666, 10.211, 10.034], [9.418, 9.768, 7.517], [1.976, 3.11, 12.255], [6.925, 5.592, 9.452], [1.835, 7.835, 11.185], [4.239, 5.218, 9.398], [3.86, 3.095, 8.043], [1.38, 1.75, 6.614], [6.755, 5.609, 5.162], [5.332, 2.968, 15.457], [5.016, 7.503, 9.388], [10.026, 8.776, 5.168], [5.055, 3.831, 5.903], [5.692, 4.933, 11.364], [9.427, 1.708, 12.52], [8.08, 2.36, 7.609], [2.56, 7.104, 12.431], [9.354, 5.442, 11.315], [8.878, 6.764, 12.044], [10.437, 7.407, 7.367], [6.876, 2.344, 12.009], [5.292, 5.45, 5.835], [2.692, 6.386, 6.186], [2.605, 0.801, 9.322], [8.342, 5.941, 8.795], [1.677, 7.147, 13.793], [9.591, 5.569, 9.693], [0.071, 2.704, 6.528], [8.96, 0.892, 5.551], [1.984, 4.227, 9.742], [2.978, 1.795, 12.126], [0.284, 4.91, 11.804], [0.858, 9.073, 10.843], [9.948, 10.167, 6.019], [8.339, 5.241, 7.354], [8.464, 3.611, 5.336], [7.391, 1.672, 8.903], [8.362, 1.151, 10.104], [10.477, 9.47, 12.138], [4.296, 2.291, 12.917], [4.161, 2.634, 6.521], [5.199, 0.071, 7.669], [8.218, 5.172, 5.735], [0.951, 0.298, 6.016], [2.693, 2.35, 5.849], [10.4, 7.28, 5.736], [2.547, 5.174, 7.279], [3.906, 0.121, 8.648], [10.268, 8.568, 9.777], [8.208, 7.57, 8.636], [5.4, 6.366, 7.202], [3.919, 6.022, 5.152], [6.625, 0.3, 8.377], [1.715, 1.569, 8.178], [3.208, 1.713, 10.512], [4.995, 1.237, 6.543], [9.597, 8.398, 8.367], [3.162, 4.442, 8.607], [3.12, 7.67, 7.08], [1.366, 6.71, 5.335], [5.469, 5.988, 9.992], [5.465, 2.829, 20.24], [1.847, 9.806, 23.844], [1.848, 6.308, 23.848], [9.16, 5.12, 18.918], [3.084, 8.127, 19.845], [1.846, 2.805, 23.844], [8.878, 1.305, 19.817], [5.736, 5.908, 20.202], [4.501, 1.09, 19.752], [2.573, 5.48, 16.355], [0.131, 2.462, 20.119], [1.22, 7.724, 19.367], [2.077, 0.419, 17.017], [4.252, 4.558, 21.834], [4.878, 10.04, 14.98], [9.502, 4.563, 21.833], [2.998, 8.056, 23.419], [1.303, 2.72, 17.525], [8.212, 9.928, 19.586], [9.506, 8.056, 21.835], [8.031, 7.41, 19.395], [2.995, 1.056, 23.417], [6.773, 1.058, 22.031], [4.151, 6.354, 17.132], [0.412, 9.806, 22.314], [5.663, 6.307, 22.319], [9.835, 8.498, 19.36], [6.666, 8.778, 18.763], [9.499, 1.062, 21.832], [1.527, 4.558, 22.03], [9.539, 9.81, 23.782], [9.537, 2.81, 23.784], [3.282, 6.143, 19.169], [9.54, 6.308, 23.79], [7.662, 1.594, 16.117], [9.953, 8.82, 17.427], [6.32, 2.71, 17.156], [7.378, 6.293, 15.756], [6.777, 4.559, 22.028], [7.409, 4.504, 16.888], [9.349, 6.074, 15.794], [3.437, 7.992, 16.084], [4.249, 1.057, 21.834], [7.1, 6.307, 23.847], [4.29, 9.808, 23.792], [7.095, 7.703, 14.361], [7.26, 5.54, 18.886], [8.244, 1.058, 23.416], [2.905, 10.235, 19.486], [4.29, 6.305, 23.788], [8.249, 8.057, 23.418], [1.532, 8.057, 22.028], [2.995, 4.555, 23.418], [7.096, 2.81, 23.845], [6.78, 8.056, 22.03], [5.659, 2.809, 22.318], [7.098, 9.806, 23.845], [1.372, 1.236, 19.066], [5.589, 9.892, 20.193], [5.66, 9.806, 22.319], [0.275, 10.135, 20.17], [5.1, 1.138, 17.836], [0.41, 2.808, 22.315], [7.75, 2.618, 18.821], [8.247, 4.558, 23.418], [1.524, 1.057, 22.028], [8.98, 10.439, 16.483], [0.412, 6.308, 22.318], [2.97, 2.525, 19.6], [4.117, 4.368, 19.745], [4.254, 8.063, 21.837], [4.286, 2.807, 23.786], [9.882, 1.029, 18.094], [7.516, 10.374, 12.389], [2.371, 2.396, 15.085], [9.492, 9.604, 14.719], [4.496, 8.315, 18.375], [0.318, 0.602, 13.527], [5.226, 5.98, 15.373], [2.773, 5.502, 12.022], [5.104, 4.451, 18.016], [8.263, 4.251, 11.407], [3.604, 4.139, 14.38], [3.971, 9.959, 16.845], [9.641, 3.694, 17.386], [0.036, 1.355, 15.593], [6.53, 6.921, 17.48], [7.202, 9.578, 17.081], [8.605, 8.595, 12.996], [4.941, 8.007, 14.398], [6.046, 1.239, 14.068], [0.911, 7.219, 15.876]]}, "structure_after_r2SCAN": {"cell_angstrom": [10.5, 10.5, 29.0], "elements": "O Si O Si O O O Si Si Si Si O O O O O O O Si O O O O O O O O Si Si O O O Si Si Si Si O O O O O Si O Si Si O O Si O O O Si Si Si O O Si O O O O O O O O O O Si Si O O Si O O O O Hf O Hf O Hf O O O O O O O Hf O O O O Hf O Hf Hf Hf Hf Hf O O O O O O O O Hf Hf O O O O O O O O Hf Hf O O Hf O Hf O O Hf O Hf O Hf O O Hf O Hf O Hf Hf O Hf O O O O O O O Lu O O O O La Lu La O O O Lu Lu La La", "tags": "11100011011101111000110011011101001011001111000111100000000100000100000112211211111112122112122122112222121111211122211212222222211211212212112211111111111111111111", "positions_angstrom": [[4.255, 7.594, 12.497], [1.808, 1.89, 16.161], [6.602, 2.939, 9.606], [8.991, 2.382, 6.255], [5.299, 9.043, 7.155], [9.316, 6.219, 5.169], [2.47, 0.589, 12.78], [8.288, 1.291, 11.667], [4.609, 7.704, 7.738], [1.785, 4.445, 11.351], [6.84, 3.753, 11.031], [1.686, 10.268, 10.034], [9.418, 9.768, 7.517], [2.081, 3.142, 12.277], [6.933, 5.592, 9.467], [1.963, 7.872, 11.101], [4.266, 5.192, 9.388], [3.86, 3.095, 8.043], [1.38, 1.75, 6.614], [6.755, 5.609, 5.162], [5.675, 3.137, 15.348], [5.012, 7.496, 9.388], [10.026, 8.776, 5.168], [5.055, 3.831, 5.903], [5.704, 4.944, 11.372], [9.614, 1.789, 12.377], [8.08, 2.36, 7.609], [2.713, 7.162, 12.346], [9.418, 5.494, 11.313], [9.024, 6.845, 12.038], [10.437, 7.407, 7.367], [7.025, 2.38, 11.98], [5.292, 5.45, 5.835], [2.692, 6.386, 6.186], [2.632, 0.843, 9.319], [8.342, 5.941, 8.795], [1.905, 7.31, 13.736], [9.603, 5.572, 9.683], [0.071, 2.704, 6.528], [8.96, 0.892, 5.551], [1.993, 4.239, 9.75], [3.134, 1.867, 12.107], [0.323, 4.901, 11.808], [0.932, 9.077, 10.793], [9.948, 10.167, 6.019], [8.339, 5.241, 7.354], [8.464, 3.611, 5.336], [7.398, 1.672, 8.897], [8.422, 1.154, 10.051], [10.621, 9.513, 12.112], [4.485, 2.384, 12.819], [4.161, 2.634, 6.521], [5.199, 0.071, 7.669], [8.218, 5.172, 5.735], [0.951, 0.298, 6.016], [2.693, 2.35, 5.849], [10.4, 7.28, 5.736], [2.547, 5.174, 7.279], [3.906, 0.121, 8.648], [10.319, 8.552, 9.759], [8.208, 7.57, 8.636], [5.4, 6.366, 7.202], [3.919, 6.022, 5.152], [6.625, 0.3, 8.377], [1.715, 1.569, 8.178], [3.266, 1.763, 10.485], [4.995, 1.237, 6.543], [9.597, 8.398, 8.367], [3.162, 4.442, 8.607], [3.12, 7.67, 7.08], [1.366, 6.71, 5.335], [5.469, 5.99, 9.994], [5.799, 2.982, 20.165], [2.207, 9.967, 23.768], [2.208, 6.47, 23.772], [9.481, 5.245, 18.8], [3.402, 8.272, 19.802], [2.206, 2.967, 23.769], [9.203, 1.449, 19.747], [6.082, 6.058, 20.125], [4.836, 1.243, 19.672], [2.799, 5.615, 16.302], [0.461, 2.61, 20.051], [1.536, 7.876, 19.323], [2.328, 0.547, 16.971], [4.612, 4.72, 21.759], [5.11, 10.106, 14.95], [9.862, 4.725, 21.758], [3.358, 8.218, 23.344], [1.602, 2.866, 17.454], [8.543, 10.066, 19.53], [9.866, 8.217, 21.759], [8.364, 7.555, 19.308], [3.354, 1.218, 23.341], [7.133, 1.22, 21.955], [4.367, 6.463, 17.082], [0.772, 9.968, 22.239], [6.023, 6.469, 22.243], [10.15, 8.649, 19.304], [6.977, 8.913, 18.692], [9.859, 1.224, 21.756], [1.887, 4.72, 21.954], [9.898, 9.972, 23.707], [9.896, 2.972, 23.708], [3.591, 6.285, 19.15], [9.9, 6.469, 23.714], [7.98, 1.75, 16.052], [10.275, 8.982, 17.375], [6.608, 2.848, 17.072], [7.587, 6.398, 15.665], [7.137, 4.721, 21.953], [7.683, 4.644, 16.836], [9.558, 6.266, 15.667], [3.646, 8.112, 16.063], [4.608, 1.219, 21.758], [7.459, 6.469, 23.772], [4.649, 9.97, 23.716], [7.232, 7.833, 14.313], [7.596, 5.694, 18.792], [8.604, 1.22, 23.34], [3.242, 10.379, 19.414], [4.649, 6.467, 23.712], [8.608, 8.218, 23.343], [1.892, 8.219, 21.953], [3.355, 4.717, 23.343], [7.456, 2.971, 23.77], [7.139, 8.218, 21.954], [6.019, 2.97, 22.242], [7.458, 9.968, 23.769], [1.697, 1.39, 19.001], [5.93, 10.059, 20.123], [6.02, 9.968, 22.244], [0.604, 10.299, 20.094], [5.384, 1.277, 17.74], [0.769, 2.97, 22.24], [8.052, 2.726, 18.733], [8.606, 4.72, 23.342], [1.883, 1.219, 21.952], [9.273, 10.603, 16.436], [0.771, 6.47, 22.243], [3.299, 2.67, 19.536], [4.431, 4.503, 19.68], [4.614, 8.225, 21.762], [4.646, 2.969, 23.711], [10.185, 1.187, 18.022], [7.7, 10.45, 12.398], [2.784, 2.517, 15.096], [9.748, 9.729, 14.689], [4.807, 8.451, 18.326], [0.493, 0.699, 13.44], [5.425, 6.088, 15.321], [2.82, 5.54, 11.994], [5.355, 4.584, 17.926], [8.269, 4.366, 11.464], [3.892, 4.283, 14.29], [4.209, 10.072, 16.823], [9.919, 3.779, 17.265], [0.351, 1.542, 15.493], [6.837, 7.076, 17.398], [7.521, 9.742, 17.038], [8.777, 8.678, 13.016], [5.072, 8.084, 14.317], [6.227, 1.313, 14.034], [1.125, 7.386, 15.827]]}, "run_times": ["melt and quench of 2 cells with the learned potential PET-MAD, 64 runs (164 atoms): 2,017 to 5,329 s each on 4 vCPUs (AMD EPYC, Intel Xeon).", "r²SCAN relaxation, 128 runs (164 atoms): 129 to 757 s each on 16 vCPUs (AMD EPYC, Intel Xeon).", "HSE06 single point, 4 runs (164 atoms): 446 to 732 s each on 16 vCPUs (AMD EPYC, Intel Xeon)."]}